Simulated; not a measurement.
{"formula": "Li2LaCeSe4", "space_group": "P2/m", "property": "magnetic ground state among collinear orders", "method": {"name": "r²SCAN+rVV10", "program": "dft", "known_error": "On compounds of Ce, Yb and the actinides in our tests, it told rightly whether a magnet has a net moment or is an antiferromagnet in 29 of 41, and gave moments to 30 of 43 that have no magnetic order. Its competing phases and elements may have used any of our builds. Put on one zero, their energies agreed within 0.13 meV per atom in nine of ten, but about one magnetic run in fifty ended in another state."}, "notes": ["The moments are spins alone, and a site's is that within a sphere whose radius is about 0.4 of its atom's shortest bond.", "r²SCAN leaves the 4f electron of trivalent Ce at the Fermi level, which can make an insulator a metal. A partly filled 4f shell has several states in r²SCAN, and a calculation can end in one that is up to 0.1 eV per atom above the lowest.", "Beside the open 4f shell of trivalent Ce, Eu or Yb, the gap in r²SCAN+rVV10 usually opens at the 4f levels, and was 4 to 8 times too narrow in our tests on five oxides.", "The moment on Ce is the spin alone, without the orbital moment, which opposes the spin and is usually larger."], "caution": "Some of these results are doubtful; see the notes after them.", "values": {"magnetic_order": "ferromagnetic", "kind_of_order_is_decided_in_this_method": false, "net_moment_μB_per_formula_unit": 1.0, "magnetisation_T": 0.058, "site_moments_μB": {"Ce": 1.01}, "list_of_orders": [{"order": "spins opposed in all of the Ce–Ce pairs at 4.26 Å, all at 6.90 Å and none at 7.38 Å", "energy_meV_per_magnetic_atom": -0.7}, {"order": "spins opposed in none of the Ce–Ce pairs at 4.26 Å, all at 6.90 Å and none at 7.38 Å", "energy_meV_per_magnetic_atom": -0.6}, {"order": "spins opposed in all of the Ce–Ce pairs at 4.26 Å, none at 6.90 Å and none at 7.38 Å", "energy_meV_per_magnetic_atom": -0.6}, {"order": "spins opposed in all of the Ce–Ce pairs at 4.26 Å, none at 6.90 Å and all at 7.38 Å", "energy_meV_per_magnetic_atom": -0.6}, {"order": "parallel spins", "energy_meV_per_magnetic_atom": 0}]}, "structure": {"cell": {"a": 6.904, "b": 4.257, "c": 7.376, "beta": 110.89}, "sites": [["Li", "1a", 0, 0, 0], ["Li", "1f", 0, 0.5, 0.5], ["La", "1e", 0.5, 0.5, 0], ["Ce", "1g", 0.5, 0, 0.5], ["Se", "2m", 0.2385, 0, 0.7435], ["Se", "2n", 0.2393, 0.5, 0.2488]], "relaxed_in": "r²SCAN+rVV10", "starting_structure": "a calculated one from the Alexandria database"}, "ground_state": {"method": "r²SCAN+rVV10", "program": "dft", "energy_above_hull_meV_per_atom": 36}, "notes_on_the_results": {"notes": ["By their coarse meshes of k-points, the list's energies can be several meV off.", "The lowest orders that were compared lie within 1 meV per magnetic atom of each other, so in this method the crystal would order only below about 10 K, if at all, unless other pairs of spins couple more strongly.", "The magnetic order is undecided, since the lowest states are too close to rank with confidence. One of them has opposed spins and no net moment, and the values are for another.", "No state is clearly lower than this one, of those found from nine collinear starts. The list's distances and energies, per Ce, are from rougher runs with fewer k-points, on the structure relaxed from parallel spins. With the full k-points, and relaxed only where that promised a gain, the best other state lies 0.3 meV per Ce lower. That is so slight that parallel spins are shown by convention. The gap depends on the order: in r²SCAN+rVV10 and on the same k-points, another state, with opposed spins and no net moment, has a gap that is 0.08 eV wider. The list leaves out further states, from −0.4 up."]}}